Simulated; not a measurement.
{"formula": "MnSn3Br6Cl2", "space_group": "C2/m", "property": "Bader charges", "method": {"name": "r²SCAN+U+rVV10 (U = 1.7 eV on Mn), with Bader's analysis of the density", "program": "our DFT code", "known_error": "In our tests on over 100 crystals, our DFT code's and VASP's mean charges of an element differed by 0.01 e in the median, and by about 0.3 e at most, in perchlorates, where our DFT code's match a calculation with all the electrons."}, "notes": ["A Bader charge is not an oxidation state: in a salt it's usually smaller, and in an alloy it also counts how the atoms share the space.", "Our own script averages the atoms' charges, and gives any maximum of the density on a bond between two like atoms of a non-metal or metalloid to those atoms.", "The values leave out spin–orbit coupling.", "The remaining notes are on the crystal's structure and ground state.", "In our tests on five chlorides and bromides, the gap in r²SCAN with a U was up to 1.5 eV too narrow.", "r²SCAN+U+rVV10 can choose the wrong magnetic order, or give one to a crystal that really has none."], "structure": {"cell": {"a": 14.438, "b": 8.205, "c": 6.354, "beta": 92.74}, "sites": [["Mn", "2a", 0, 0, 0], ["Sn", "2d", 0, 0.5, 0.5], ["Sn", "4e", 0.25, 0.25, 0], ["Br", "4i", 0.1449, 0, 0.7491], ["Br", "8j", 0.0817, 0.2359, 0.2455], ["Cl", "4i", 0.3297, 0, 0.2608]], "relaxed_in": "r²SCAN+U+rVV10 (U = 1.7 eV on Mn)", "starting_structure": "a calculated one from the Alexandria database"}, "values": {"mean_charges_e": {"Mn": 1.36, "Sn": 1.26, "Br": -0.63, "Cl": -0.69}, "mean_basin_volumes_Å3": {"Mn": 12.5, "Sn": 23.2, "Br": 37.3, "Cl": 33.5}}, "ground_state": {"method": "r²SCAN+U+rVV10", "program": "our DFT code", "energy_above_hull_meV_per_atom": 77, "magnetic_order": "antiferromagnetic"}, "run_times": {"this_property": ["Our DFT code, r²SCAN+U+rVV10 single point with Bader charges (24 atoms, 72 k-points, spin-polarised): 49 s on 16 vCPUs (AMD EPYC)."]}}